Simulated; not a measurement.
{"formula": "Ca3VN3", "space_group": "Cmcm", "property": "point defect", "of": {"defect": "interstitial H"}, "method": {"name": "DD-RSH-CAM supercell at one k-point, with the atoms held where r²SCAN left them after a search in PBEsol, and corrected for its size", "program": "VASP 6.6.1, with our DFT code for the band gap and the permittivities, and pydefect 0.10.1 for the correction", "known_error": "Hydrogen's levels were 0.13 eV from measured ones on average in eight semiconductors."}, "notes": ["Charges from +1 to −1 were calculated, in a supercell of 56 atoms whose images lie 9.9 Å apart. There, at one mean-value k-point, away from Γ, VASP relaxed 14 defect structures with PBEsol, and then, with r²SCAN, the best at each charge that the defect held. A relaxation stops, often at its first step in the second functional, once it is predicted to gain under 4 meV more in the first or 8 meV in the second, and that gain is counted. One that runs out of steps may have up to 50 meV left. The size correction (after Kumagai and Oba) uses a static permittivity of 14 to 20 by axis.", "VASP then ran DD-RSH-CAM on three of the defect's structures and on the perfect cell, with the atoms held. Those are the states that were stable in r²SCAN or might become so, and the hybrid hasn't tested any other charge. The valence-band top is the perfect cell's highest level, moved by r²SCAN's step from its k-point to the true top, and the gap of 2.3 eV is DD-RSH-CAM's by our DFT code. DD-RSH-CAM's share of exact exchange falls from 100% at short range to 14% at long range, which is the inverse of the crystal's electronic permittivity, and is half way between at 0.4 Å. Where a band edge is made of d levels whose shell isn't full, DD-RSH-CAM's gap can be far too wide: by 1 to 3 eV in the monoxides from MnO to NiO (Liu et al., 2020, J. Phys.: Condens. Matter 32, 015502). In our tests it is 0.7 eV too wide in TiO₂, whose shell is empty, and in LiCoO₂, whose cobalt has no moment, it is 6.5 eV where HSE06 gives 4.2.", "Only its likeliest places were calculated, so a lower one may have been missed. Only the nearest neighbours are listed, so longer bonds may be left out."], "structure": {"cell": {"a": 8.49, "b": 10.329, "c": 5.053}, "sites": [["Ca", "4c", 0, 0.1083, 0.25], ["Ca", "8g", 0.2138, 0.3848, 0.25], ["V", "4c", 0, 0.6973, 0.25], ["N", "4c", 0, 0.8728, 0.25], ["N", "8g", 0.1928, 0.6241, 0.25]], "relaxed_in": "r²SCAN", "starting_structure": "a measured one from the Crystallography Open Database"}, "values": {"host_band_gap_eV": 2.32, "stable_charges": [1, 0], "transition_levels": [{"charges": "+1/0", "above_valence_band_eV": 1.18, "below_conduction_band_eV": 1.14}]}, "ground_state": {"method": "r²SCAN", "program": "our DFT code", "energy_above_hull_meV_per_atom": 0, "magnetic_order": "none"}, "notes_on_the_results": {"notes": ["As the Fermi level rises through the gap, the defect's charge goes from +1 to 0. (+1/0) lies 1.18 eV above the valence-band top and 1.14 eV below the conduction-band bottom. No negative state was found to be stable in the gap (though the crossing (0/−1) lies only 0.02 eV inside the conduction band).", "Counting from the valence-band top, the study from r²SCAN's energies, in HSE06's gap of 1.9 eV, has (+1/0) at 0.93 eV. That puts (+1/0) 0.95 eV below HSE06's conduction-band bottom.", "At a charge of +1, it has 1 V at 1.68 Å. At a charge of 0, with one unpaired electron and 61% of the atoms' spin on one V, it has 1 V at 1.83 Å and 3 Ca at 2.14 Å.", "The remaining notes are on the crystal's structure and ground state.", "At its size, the gap in r²SCAN is typically 20 to 40% too narrow, by our tests, and can be under half the real one."]}, "run_times": {"this_property": ["Our DFT code, r²SCAN DFPT permittivity and Born charges with their ground state (14 atoms, 90 k-points, 432-point k-mesh for the density and further k-points of its own for the field's response): 3.5 min on 4 vCPUs (Intel Xeon 6975P-C).", "Our DFT code, RPA@r²SCAN dielectric matrix at one q-point with its ground state (14 atoms, 2 k-points, 924 empty bands, 150 eV screening cutoff): 14 s on 16 vCPUs (AMD EPYC).", "Our DFT code, DD-RSH-CAM single point (14 atoms, 64 k-points): 60 s on 16 vCPUs (AMD EPYC).", "Our DFT code, DD-RSH-CAM's screened stand-in single point with band energies (14 atoms, 64 k-points, bands at 2 k-points): 82 s on 16 vCPUs (AMD EPYC).", "Our DFT code, r²SCAN single point (14 atoms, 48 k-points): 7 s on 4 vCPUs (AMD EPYC).", "Our DFT code, HSE06 single point with band energies (14 atoms, 64 k-points, bands at 2 k-points): 77 s on 16 vCPUs (AMD EPYC).", "Our DFT code, r²SCAN single point with band energies (14 atoms, 90 k-points, bands at 4 k-points): 14 s on 4 vCPUs (AMD EPYC).", "Our DFT code, r²SCAN DFPT Γ-point phonons, permittivity and Born charges with their ground state (14 atoms, 90 k-points, 432-point k-mesh for the density and further k-points of its own for the field's response): 1.8 min on 16 vCPUs (AMD EPYC).", "pydefect, finite-size charge corrections, 16 runs: 2 to 3 s each on 4 vCPUs, summing to 35 s.", "Its runs, timed or not, include those on the perfect crystal, and the semilocal search for the defect's structures."]}}